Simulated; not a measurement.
{"formula": "V3O7", "space_group": "Pmmn", "property": "effective masses", "method": {"name": "r²SCAN+U+rVV10 without spin–orbit coupling or phonons, as the bare bands' conductivity masses, averaged over each edge's carriers at 300 K", "program": "The DFT code and BoltzTraP2 26.3.1"}, "notes": ["A carrier's mass is the harmonic mean over directions.", "The distance to the next band is the least at one k-point, among the states within 0.1 eV of the edge.", "A density-of-states mass is that of one band with both spins which would hold as many carriers.", "The moments are held in their order, which a real crystal may have lost at 300 K. Another order, even of nearly the same energy, can halve or double a heavy mass.", "Values are capped at 50 mₑ. A heavier mass is only rough, and the interpolation's noise can make it far too light.", "These masses can depend strongly on the U, and with the same U two codes differed by a quarter in one of our tests. Real carriers in such a crystal may hop as small polarons, which are left out.", "Coordinates of k are in the reciprocal axes of the conventional cell.", "The remaining notes are on the crystal's structure and ground state.", "r²SCAN+U+rVV10 can choose the wrong magnetic order, or give one to a crystal that really has none.", "A U can give moments to a compound with one d electron that really has none, as it does the metal SrVO₃, and VO₂, whose ions really pair."], "caution": "Some of these results are doubtful; see the notes after them.", "values": {"electron_mass_mₑ": 5.9, "electron_masses_by_direction_mₑ": {"along a": 2.1, "along b": 27, "along c": "over 50"}, "electron_density_of_states_mass_mₑ": 11, "effective_density_of_conduction_states_at_300_K_per_cm3": 9e+20, "conduction_bottom_at": "Γ", "distance_to_the_next_conduction_band_of_its_spin_eV": 0.0, "distance_to_the_conduction_bottom_of_the_other_spin_eV": 0.02, "hole_mass_mₑ": 8.9, "hole_masses_by_direction_mₑ": {"along a": 3.1, "along b": "over 50", "along c": "over 50"}, "hole_density_of_states_mass_mₑ": 14, "effective_density_of_valence_states_at_300_K_per_cm3": 1.3e+21, "valence_top_at": "zone-boundary point k = (0.5, 0.5, 0.5)", "distance_to_the_next_valence_band_of_its_spin_eV": 0.0, "distance_to_the_valence_top_of_the_other_spin_eV": 1.67}, "structure": {"origin_choice": 2, "cell": {"a": 5.393, "b": 10.659, "c": 4.196}, "sites": [["V", "2a", 0.25, 0.25, 0.119], ["V", "4e", 0.25, 0.5234, 0.8878], ["O", "2a", 0.25, 0.25, 0.4977], ["O", "4e", 0.25, 0.5294, 0.5128], ["O", "8g", 0.0206, 0.1144, 0.9989]], "relaxed_in": "r²SCAN+U+rVV10 (U = 1 eV on V)", "starting_structure": "a calculated one from the Alexandria database"}, "ground_state": {"method": "r²SCAN+U+rVV10", "program": "dft", "energy_above_hull_meV_per_atom": 40, "magnetic_order": "ferromagnetic", "kind_of_order_is_decided_in_this_method": false}, "notes_on_the_results": {"notes": ["Electrons, whose edge lies at Γ: 2.12 mₑ along a, 27.1 along b and 460 along c, with a harmonic mean of 5.88. Their density-of-states mass, that of one band with both spins which would hold as many carriers as all their valleys do, is 10.8 mₑ. At the edge's own wavevector, the next band of its spin lies 0.04 eV higher. Among the states within 0.1 eV of the edge, that vertical distance falls to zero. The other spin's edge lies about 0.02 eV higher.", "Holes, whose edge lies at the zone-boundary point k = (0.5, 0.5, 0.5): 3.11 mₑ along a, 99 along b and 260 along c, with a harmonic mean of 8.94. Their density-of-states mass, that of one band with both spins which would hold as many carriers as all their valleys do, is 13.8 mₑ. Two bands of one spin meet at the edge. The other spin's edge lies about 1.67 eV lower.", "HSE06 puts the conduction bottom near k = (0, 0, 0.2), so the electrons' masses may differ from these.", "The gap of these bands, 0.94 eV, is well under HSE06's, 2.19, but HSE06 can overstate the gaps of such compounds, so either may be the nearer.", "The remaining notes are on the crystal's structure and ground state.", "Another structure of this formula, one from the Materials Project in space group C2/c, lies 36 meV per atom below the crystal.", "The magnetic order is undecided, since the lowest states are too close to rank with confidence."], "on_the_method": {"known_error": "We have no test on magnets or on bands as narrow as its electrons' and holes', whose masses depend strongly on the functional and the U, and whose real carriers often hop as small polarons."}}, "run_times": {"this_property": ["r²SCAN+U+rVV10 single point with band energies, 6 runs (20 atoms, 168 k-points, spin-polarised): from 13 s (bands at 2 k-points) to 39 s (bands at 280 k-points) on 16 vCPUs (AMD EPYC), summing to 2.9 min.", "BoltzTraP2, band interpolation and Boltzmann transport (20 atoms, 10 bands, 546 irreducible k-points): 6 s on 4 vCPUs (Intel Xeon).", "Together these used 46 vCPU-minutes."]}}